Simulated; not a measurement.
{"formula": "GdVO4", "space_group": "I4_1/amd", "property": "relaxed structure and ground state", "method": {"name": "AM05", "program": "VASP 6.6.1", "in_general": "The crystal is relaxed with density functional theory in VASP, a plane-wave PAW code, using AM05, a GGA functional, with spin. DFT starts from a learned potential's guess (PET-MAD or PET-OMat) where that lies near the starting structure, and from the starting structure too where the guess goes far. A few collinear magnetic orders are tried wherever a moment survives, and the relaxation keeps the starting symmetry unless such an order lowers it. All this is at 0 K, for perfectly ordered crystals, without zero-point energy, spin–orbit coupling, a Hubbard U or long-range dispersion forces. VASP gives the energies, forces and stresses, and our own optimiser moves the atoms and the cell, with the stress corrected for the finite cutoff."}, "structure": {"origin_choice": 2, "cell": {"a": 7.208, "c": 6.297}, "sites": [["Gd", "4a", 0, 0.75, 0.125], ["V", "4b", 0, 0.25, 0.375], ["O", "16h", 0, 0.0675, 0.2021]], "relaxed_in": "AM05", "starting_structure": "a measured one from the Crystallography Open Database", "before_relaxation": {"space_group": "I4_1/amd", "origin_choice": 2, "cell": {"a": 7.19, "c": 6.33}, "sites": [["Gd", "4a", 0, 0.75, 0.125], ["V", "4b", 0, 0.25, 0.375], ["O", "16h", 0, 0.06, 0.225]]}}, "values": {"volume_Å3_per_atom": 13.63, "density_g_per_cm3": 5.53, "band_gap_eV": 3.0, "least_direct_gap_eV": 3.0, "magnetic_order": "antiferromagnetic", "net_spin_moment_μB_per_formula_unit": 0.0, "largest_atomic_spin_moment_μB": 6.82}, "measured": ["Measured at an unlisted temperature: a = 7.190 Å and c = 6.330 Å (Milligan and Vernon, Journal of Physical Chemistry 56, 145, 1952; COD 1527824). The relaxed volume is the same. In the measured cell, the relaxed fractional coordinates put every atom within 0.16 Å of its measured place."], "notes_on_the_results": {"notes": ["Relaxed GdVO₄: space group I4_1/amd, 12 atoms in the primitive cell, 13.63 Å³ per atom, 5.53 g/cm³", "Neighbours: Gd has 8 O (4 at 2.34 and 4 at 2.44 Å) [distorted GdO₈ triangular dodecahedron]. V has 4 O at 1.71 Å [VO₄ tetrahedron, angles 101 to 114°]. O has 1 V at 1.71 Å and 2 Gd at 2.34 and 2.44 Å. The shortest Gd–V distance is 3.15 Å, Gd–Gd 3.93 Å and V–V 3.93 Å.", "DFT ends in this structure both from the starting structure and from a learned potential's guess.", "Elemental O couldn't be calculated in AM05, so there is no formation energy.", "Magnetism: antiferromagnetic, with no net moment. Spins are opposed in all of the Gd–Gd pairs at 3.93 Å. The spins form alternating (110) layers, 2.5 Å apart. The moments within atomic spheres, whose radii are about 0.4 of each atom's shortest bond and so grow with it, are Gd ±6.82 μB.", "This is the lowest state found from six collinear starts. On the structure relaxed from parallel spins, rougher runs with fewer k-points give the states these energies in meV per Gd, by the share of Gd–Gd pairs that are opposed: half at 3.93 Å and all at 5.99 Å, −3.8; half at 3.93 Å and half at 5.99 Å, −2.3; 3/4 at 3.93 Å and half at 5.99 Å, −2.2; this order (all at 3.93 Å and none at 5.99 Å), −2.2; parallel, 0. With the full k-points, and relaxed only where that promised a gain, this state lies 2.2 meV per Gd below parallel spins. Relaxing this order promised next to no gain, so its structure is the one to which the parallel start relaxed. The order that is lowest in the list ends 1.1 meV per Gd above this one. The list leaves out further states, from −1.2 up.", "Band gap (AM05): 3.00 eV, direct, at Γ."]}, "run_times": {"this_calculation": ["VASP, AM05 single point, 8 runs (12 atoms, spin-polarised): from 42 s (3×3×3 k-mesh, light settings) to 4.0 min (128 k-points) on 16 vCPUs, summing to 15 min.", "VASP, AM05 single point, 6 runs (24 atoms, spin-polarised): from 82 s (16 k-points, light settings) to 8.5 min (64 k-points) on 32 vCPUs, summing to 28 min.", "The learned potential PET-OMat, finite-difference Hessian to precondition DFT's relaxation, 2 runs (12 atoms): 8 s each on 4 vCPUs (AMD EPYC).", "VASP, AM05 relaxation, 2 runs (12 atoms, 3×3×3 k-mesh, spin-polarised): 2.8 min (4 steps) and 4.1 min (5 steps) on 16 vCPUs.", "VASP, AM05 single point with band energies (12 atoms, 128 k-points, bands at 79 k-points, spin-polarised): 7.1 min on 16 vCPUs (AMD EPYC).", "Together these used 23 vCPU-hours."]}}